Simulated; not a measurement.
{"formula": "BiTiS3", "space_group": "Pnma", "property": "magnetic ground state among collinear orders", "method": {"name": "r²SCAN+rVV10", "program": "dft", "known_error": "On metals with no moment on V to Ni or in an f shell in our tests, it told rightly whether a magnet has a net moment or is an antiferromagnet in 4 of 7, gave moments to 7 of 18 that have no magnetic order, and made weak magnets' moments several times too large. Its competing phases and elements may have used any of our builds. Put on one zero, their energies agreed within 0.13 meV per atom in nine of ten, but about one magnetic run in fifty ended in another state."}, "notes": ["The moments are spins alone, and a site's is that within a sphere whose radius is about 0.4 of its atom's shortest bond.", "A label such as S1 counts that element's sites, in the structure's order.", "The values with spin–orbit coupling rest on a further run, with no atom moved and the spins started along c. All the others leave it out.", "The polarisation is averaged over about 0.1 eV.", "Without a U, r²SCAN+rVV10 can turn an insulating sulfide or selenide with moments into a metal, as r²SCAN did GaV₄S₈ in our tests, though most such metals had no gap in HSE06 either.", "r²SCAN+rVV10 can give a metal moments that are too large, or that the real one lacks, and can choose the wrong order."], "caution": "Some of these results are doubtful; see the notes after them.", "values": {"magnetic_order": "ferromagnetic", "kind_of_order_is_decided_in_this_method": false, "net_moment_μB_per_formula_unit": 1.0, "magnetisation_T": 0.11, "site_moments_μB": {"Ti": 0.7, "S1": -0.03}, "spin_polarisation_at_fermi_level_percent": 94, "whole_band_gap_of_the_insulating_spin_eV": 1.34, "with_spin_orbit": {"sizes_of_spin_moments_μB": {"Ti": 0.66}, "net_spin_moment_μB_per_formula_unit": 0.92}, "without_it_on_the_same_k_points": {"sizes_of_spin_moments_μB": {"Ti": 0.7}, "net_spin_moment_μB_per_formula_unit": 1.0}, "list_of_orders": [{"order": "parallel spins", "energy_meV_per_magnetic_atom": 0}, {"order": "spins opposed in none of the Ti–Ti pairs at 3.20 Å, all at 6.60 Å and half at 7.07 Å", "energy_meV_per_magnetic_atom": 0.6}, {"order": "spins opposed in none of the Ti–Ti pairs at 3.20 Å, none at 6.60 Å and all at 7.07 Å", "energy_meV_per_magnetic_atom": 5.1}, {"order": "spins opposed in half of the Ti–Ti pairs at 3.20 Å, half at 6.60 Å and all at 7.07 Å (0.5 μB on Ti)", "energy_meV_per_magnetic_atom": 55}]}, "structure": {"cell": {"a": 8.617, "b": 3.69, "c": 13.429}, "sites": [["Bi", "4c", 0.0094, 0.25, 0.1583], ["Ti", "4c", 0.1378, 0.25, 0.5412], ["S", "4c", 0.0083, 0.25, 0.3846], ["S", "4c", 0.1722, 0.25, 0.9879], ["S", "4c", 0.2869, 0.25, 0.7045]], "relaxed_in": "r²SCAN+rVV10", "starting_structure": "a calculated one from the Alexandria database"}, "ground_state": {"method": "r²SCAN+rVV10", "program": "dft", "energy_above_hull_meV_per_atom": 36}, "notes_on_the_results": {"notes": ["By their coarse meshes of k-points, the list's energies can be several meV off.", "The magnetic order is undecided, since the lowest states are too close to rank with confidence. One of them has opposed spins and no net moment, and the values are for another.", "This is the lowest state found from 12 collinear starts. The list's distances and energies, per Ti, are from rougher runs with fewer k-points, on the structure relaxed from parallel spins. With the two compared states relaxed and with the full k-points, the best other state lies 0.8 meV per Ti higher. The list leaves out further states, from +56 up.", "It is a half-metal, with its gap in the minority spin. The polarisation's average reaches an edge of that gap, so the polarisation isn't a half-metal's 100% in the other spin, and the crystal may only be near one."]}}